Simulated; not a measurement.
{"material": "amorphous SiO₂/largely crystalline HfO₂ with an oxide layer of 75% P and 25% Pa", "family": "dipole layers between amorphous silica and largely crystalline hafnia", "design": {"dopant": "P", "codopant": "Pa", "share": 25}, "added_cations_1e14_per_cm2": {"P": 5.44, "Pa": 1.81}, "method": "Learned potentials made this structure. NEP89 quenched the two films, and PET-MAD relaxed them, and then, with every mass set to 25 u, melted the middle of the stack at 5000 K, held it at 3200 K for 4.5 ps, cooled it to 1400 K in 9 ps and then to 100 K, and relaxed it. r²SCAN at 500 eV (PAW, Γ point, dipole correction) then relaxed it for up to 12 steps, towards 0.12 eV/Å. Atoms tagged 0 stayed where the potentials put them, and those tagged 2 moved as one body. The undoped stacks' and crystalline oxides' values were calculated beforehand in the DFT code, with the same PAW files. A threshold shift is the vacuum step of a blank, which is the same stack with a layer of HfO₂, less this stack's. In trials with P alone, no chain of bonds joined the silica to the hafnia in 3 of 16 cells. The shift of such a cell is that of two separate faces with the oxide between them, and not of a bonded gate stack.", "check_against_measurements": "This method missed its check: for six elements, differences between mean shifts were 0.32 V off, where 0.25 was allowed and predicting no change gives 0.44. That supports a large change's direction, and not its size. The other quantities are unchecked. No measured shift was compared for P. No measured shift was compared for Pa.", "limits": "There is no silicon channel, gate metal or fixed charge, and the layer was put at the interface by hand. The potentials have no explicit long-range electrostatics. PET-MAD's energies favour large dipoles more than r²SCAN's do, so it probably exaggerates differences between layers. The slab's free faces can set its gap. The melt's height is fixed by an assumed volume for each oxide, which the added thickness mostly repeats.", "note": "This is one small glass. Its step scatters from glass to glass by 0.6 to 1.2 V, depending on the layer, so only the mean of many is a prediction. A state's shares are as the DFT code divides it among the atoms, and another division would give other shares.", "zero_of_the_shifts": "The blank only adds HfO₂ to HfO₂, which should shift nothing, yet its vacuum step lies 0.26 ± 0.05 V from that of the stack with no layer, for an unknown cause. So the zero of these shifts is unsure by about that much, and those from the blank were mostly more negative than the measured ones.", "threshold_shift_of_all_cells_V": {"mean": -0.594, "standard_error": 0.094, "cells": 126, "mean_from_the_stack_with_no_layer": -0.326}, "r2SCAN": {"vacuum_step_hafnia_less_silica_eV": -2.218, "slab_gap_eV": 1.936, "highest_filled_state_shares": {"O": 0.93, "Si": 0.0, "Hf": 0.01, "P": 0.05, "Pa": 0.01}, "lowest_empty_state_shares": {"O": 0.11, "Si": 0.0, "Hf": 0.01, "P": 0.0, "Pa": 0.87}, "threshold_shift_V": 1.202, "largest_force_left_eV_per_angstrom": 0.095, "dopants": {"P": {"effective_coordination_number": 3.85, "oxygen_bond_angstrom": 1.537, "share_of_its_oxygens_on_Si": 0.05, "share_of_its_oxygens_on_Hf": 0.64}, "Pa": {"effective_coordination_number": 6.67, "oxygen_bond_angstrom": 2.268, "share_of_its_oxygens_on_Si": 0.0, "share_of_its_oxygens_on_Hf": 0.8}}, "Si_O_Si_bridges": 46, "oxygens_on_one_Si": 4, "O_O_bonds": 0}, "structure_from_the_learned_potentials": {"cell_angstrom": [10.5, 10.5, 30.0], "elements": "O Si O O O Si Si Si Si O O Si O O O O Si O O O O O O Si O Si O O O O O Si O O O O Si O O Si O O Si O Si Si O O O Si Si Si Si O Si Si O Si O O O Si Si O O O O O O O O O O Hf O O O Hf Hf Hf O O O Hf O O O O Hf Hf Hf Hf O Hf Hf O O O O O Hf Hf O O O Hf Hf Hf O O O O O O O Hf O O O O O O O Hf O O Hf Hf Hf O O Hf O O O O Hf O O O O O O Hf P O O O O P P O O O O O O P O O P O O O O O O Pa O P O Pa", "tags": "1001110111111100000110001101011101111010101110000101000111010000011100012222111221212111111121221122212122212222111211122112121221112211221122121111111111111111111111111111", "positions_angstrom": [[4.769, 10.143, 11.804], [4.524, 10.298, 5.713], [1.972, 4.996, 6.259], [3.276, 0.015, 9.691], [2.34, 5.282, 10.671], [4.131, 3.01, 11.955], [3.104, 3.962, 6.83], [10.219, 6.572, 12.116], [5.871, 9.26, 11.047], [0.913, 8.691, 10.066], [8.836, 6.225, 12.871], [0.704, 9.254, 11.597], [3.206, 1.708, 11.783], [7.319, 3.516, 10.576], [4.598, 0.019, 7.351], [3.506, 0.895, 5.05], [0.924, 6.164, 6.725], [7.426, 4.479, 6.107], [9.435, 8.549, 8.423], [0.794, 5.454, 12.629], [7.385, 9.648, 11.352], [1.912, 10.171, 6.655], [0.801, 6.593, 8.294], [9.848, 1.529, 6.058], [0.311, 8.011, 12.548], [8.21, 5.189, 13.935], [3.828, 8.836, 5.489], [8.049, 1.561, 11.961], [4.62, 3.964, 6.162], [3.201, 4.029, 12.838], [4.617, 6.191, 9.907], [10.494, 7.599, 9.293], [3.237, 8.404, 8.008], [5.615, 2.614, 12.472], [10.3, 4.18, 17.42], [2.873, 8.375, 15.222], [3.318, 0.19, 11.319], [7.57, 10.186, 7.307], [5.761, 5.444, 12.289], [2.565, 8.672, 6.534], [10.014, 10.331, 11.649], [9.697, 3.078, 6.464], [7.169, 2.901, 12.074], [5.78, 7.749, 11.648], [5.867, 6.289, 10.922], [2.15, 1.126, 5.933], [9.974, 0.565, 7.371], [9.91, 5.659, 6.341], [6.497, 2.114, 6.694], [3.641, 4.91, 9.795], [7.138, 0.727, 6.123], [8.547, 0.264, 11.174], [8.919, 4.444, 6.812], [8.658, 4.427, 8.431], [4.135, 9.626, 8.636], [7.328, 4.526, 9.339], [5.465, 9.155, 9.465], [2.382, 5.354, 12.307], [6.092, 4.233, 8.309], [2.109, 9.899, 12.018], [2.488, 2.455, 6.829], [8.942, 10.105, 8.189], [6.124, 3.7, 6.765], [1.508, 7.546, 6.051], [8.492, 1.073, 5.278], [7.162, 6.006, 10.001], [8.667, 0.42, 9.558], [9.91, 6.658, 10.501], [3.309, 4.565, 8.295], [6.03, 0.002, 5.177], [0.724, 1.404, 5.201], [4.352, 3.63, 10.471], [3.619, 2.71, 23.132], [5.369, 3.826, 23.413], [0.122, 5.236, 22.931], [5.362, 5.197, 24.882], [1.818, 5.985, 21.022], [7.323, 2.094, 21.019], [7.226, 7.544, 20.182], [7.122, 1.243, 24.523], [7.12, 10.487, 22.941], [8.899, 3.449, 21.314], [1.868, 10.447, 24.895], [5.006, 6.739, 13.687], [7.116, 7.96, 23.124], [3.932, 10.464, 19.644], [1.766, 0.767, 20.649], [0.35, 8.338, 19.19], [1.993, 9.603, 19.391], [3.53, 1.88, 20.969], [0.223, 7.167, 20.893], [5.677, 4.734, 19.758], [3.607, 5.237, 22.931], [8.966, 4.232, 19.19], [8.873, 3.825, 23.416], [8.866, 5.2, 24.883], [1.928, 3.184, 21.324], [3.729, 5.342, 19.573], [8.874, 10.448, 24.893], [5.37, 10.448, 24.896], [5.367, 9.078, 23.423], [3.525, 6.936, 21.033], [3.616, 10.486, 22.939], [3.383, 7.907, 19.298], [0.122, 2.71, 23.134], [3.613, 6.488, 24.517], [1.87, 3.828, 23.42], [0.083, 1.818, 21.123], [0.121, 10.488, 22.935], [0.115, 7.962, 23.127], [5.373, 2.39, 24.942], [1.862, 7.64, 24.946], [8.824, 8.038, 21.226], [5.536, 6.481, 20.878], [5.629, 0.879, 20.885], [3.621, 1.241, 24.523], [3.226, 6.608, 12.874], [8.007, 7.645, 18.293], [6.362, 9.423, 19.352], [1.872, 2.39, 24.95], [5.367, 7.638, 24.945], [2.218, 5.51, 17.414], [3.727, 2.84, 19.336], [7.114, 6.491, 24.512], [8.223, 8.232, 15.709], [7.112, 5.236, 22.927], [6.956, 6.836, 16.646], [8.867, 9.078, 23.419], [0.121, 1.239, 24.523], [7.125, 3.118, 19.316], [9.009, 10.245, 14.29], [9.748, 8.466, 17.457], [7.123, 2.711, 23.129], [8.863, 7.64, 24.944], [7.572, 5.569, 19.926], [0.054, 2.86, 19.452], [1.865, 9.078, 23.42], [3.615, 7.961, 23.132], [5.565, 8.443, 16.68], [4.514, 6.164, 15.541], [1.866, 5.198, 24.893], [8.871, 2.391, 24.95], [8.858, 0.89, 20.812], [0.115, 6.492, 24.516], [8.322, 9.823, 15.499], [5.555, 8.606, 14.24], [6.818, 10.336, 15.526], [7.0, 5.935, 14.746], [0.591, 8.842, 16.012], [2.027, 9.349, 16.006], [5.464, 9.527, 15.488], [5.667, 6.053, 17.998], [9.389, 4.795, 15.061], [10.32, 1.782, 16.24], [0.814, 0.293, 18.123], [7.832, 3.811, 13.228], [5.394, 3.432, 21.34], [9.569, 5.174, 16.546], [8.144, 5.121, 17.224], [1.924, 0.406, 15.841], [1.017, 1.31, 16.922], [4.396, 10.499, 15.642], [10.22, 5.663, 19.673], [1.868, 8.58, 21.289], [1.981, 2.405, 17.451], [5.099, 8.94, 21.324], [2.611, 9.131, 17.45], [1.915, 4.088, 18.964], [8.836, 10.169, 16.928], [5.284, 10.006, 20.225], [10.126, 6.57, 16.679], [3.683, 6.985, 17.273]]}, "structure_after_r2SCAN": {"cell_angstrom": [10.5, 10.5, 30.0], "elements": "O Si O O O Si Si Si Si O O Si O O O O Si O O O O O O Si O Si O O O O O Si O O O O Si O O Si O O Si O Si Si O O O Si Si Si Si O Si Si O Si O O O Si Si O O O O O O O O O O Hf O O O Hf Hf Hf O O O Hf O O O O Hf Hf Hf Hf O Hf Hf O O O O O Hf Hf O O O Hf Hf Hf O O O O O O O Hf O O O O O O O Hf O O Hf Hf Hf O O Hf O O O O Hf O O O O O O Hf P O O O O P P O O O O O O P O O P O O O O O O Pa O P O Pa", "tags": "1001110111111100000110001101011101111010101110000101000111010000011100012222111221212111111121221122212122212222111211122112121221112211221122121111111111111111111111111111", "positions_angstrom": [[4.79, 10.094, 11.803], [4.524, 10.298, 5.713], [1.972, 4.996, 6.259], [3.28, -0.005, 9.708], [2.319, 5.274, 10.677], [4.076, 2.945, 11.947], [3.104, 3.962, 6.83], [10.176, 6.522, 12.093], [5.874, 9.194, 11.035], [0.903, 8.662, 10.079], [8.78, 6.184, 12.837], [0.698, 9.198, 11.611], [3.173, 1.626, 11.822], [7.287, 3.433, 10.532], [4.598, 0.019, 7.351], [3.506, 0.895, 5.05], [0.924, 6.164, 6.725], [7.426, 4.479, 6.107], [9.435, 8.549, 8.423], [0.722, 5.375, 12.604], [7.407, 9.53, 11.311], [1.912, 10.171, 6.655], [0.801, 6.593, 8.294], [9.848, 1.529, 6.058], [0.29, 7.946, 12.55], [8.119, 5.135, 13.858], [3.828, 8.836, 5.489], [7.976, 1.466, 11.951], [4.62, 3.964, 6.162], [3.136, 3.958, 12.828], [4.606, 6.148, 9.897], [10.481, 7.588, 9.286], [3.237, 8.404, 8.008], [5.57, 2.561, 12.45], [9.997, 4.126, 17.423], [2.516, 8.242, 15.284], [3.322, 0.118, 11.337], [7.57, 10.186, 7.307], [5.688, 5.361, 12.252], [2.565, 8.672, 6.534], [10.006, 10.278, 11.704], [9.697, 3.078, 6.464], [7.12, 2.82, 12.024], [5.745, 7.688, 11.666], [5.847, 6.235, 10.91], [2.15, 1.126, 5.933], [9.974, 0.565, 7.371], [9.91, 5.659, 6.341], [6.497, 2.114, 6.694], [3.614, 4.879, 9.8], [7.138, 0.727, 6.123], [8.542, 0.187, 11.18], [8.919, 4.444, 6.812], [8.658, 4.427, 8.431], [4.135, 9.626, 8.636], [7.327, 4.493, 9.334], [5.456, 9.111, 9.461], [2.314, 5.281, 12.307], [6.092, 4.233, 8.309], [2.126, 9.797, 12.036], [2.488, 2.455, 6.829], [8.942, 10.105, 8.189], [6.124, 3.7, 6.765], [1.508, 7.546, 6.051], [8.492, 1.073, 5.278], [7.166, 5.958, 10.033], [8.688, 0.388, 9.578], [9.881, 6.638, 10.483], [3.309, 4.565, 8.295], [6.03, 0.002, 5.177], [0.724, 1.404, 5.201], [4.272, 3.564, 10.464], [3.3, 2.47, 23.105], [5.05, 3.587, 23.387], [-0.197, 4.997, 22.905], [5.043, 4.958, 24.856], [1.493, 5.766, 20.884], [7.006, 1.932, 20.962], [6.858, 7.357, 20.13], [6.802, 1.004, 24.496], [6.8, 10.247, 22.914], [8.562, 3.266, 21.289], [1.549, 10.208, 24.868], [4.957, 6.653, 13.647], [6.797, 7.721, 23.097], [3.625, 10.328, 19.653], [1.456, 0.59, 20.676], [0.019, 8.197, 19.205], [1.678, 9.438, 19.416], [3.23, 1.727, 20.934], [-0.123, 6.992, 20.869], [5.33, 4.558, 19.709], [3.288, 4.998, 22.905], [8.613, 4.076, 19.127], [8.553, 3.586, 23.389], [8.546, 4.96, 24.856], [1.612, 3.028, 21.288], [3.412, 5.229, 19.483], [8.555, 10.208, 24.866], [5.05, 10.208, 24.869], [5.047, 8.838, 23.396], [3.199, 6.752, 20.992], [3.297, 10.246, 22.912], [3.082, 7.781, 19.297], [-0.198, 2.471, 23.107], [3.293, 6.249, 24.49], [1.55, 3.588, 23.393], [-0.238, 1.663, 21.055], [-0.198, 10.248, 22.908], [-0.204, 7.722, 23.1], [5.054, 2.151, 24.916], [1.542, 7.401, 24.92], [8.479, 7.818, 21.18], [5.192, 6.268, 20.886], [5.301, 0.708, 20.946], [3.301, 1.001, 24.496], [3.144, 6.513, 12.949], [7.651, 7.506, 18.282], [6.068, 9.325, 19.362], [1.553, 2.15, 24.923], [5.048, 7.398, 24.918], [1.935, 5.446, 17.41], [3.406, 2.752, 19.351], [6.795, 6.251, 24.485], [7.843, 8.19, 15.754], [6.793, 4.997, 22.901], [6.582, 6.727, 16.55], [8.548, 8.839, 23.392], [-0.198, 0.999, 24.496], [6.796, 2.944, 19.264], [8.618, 10.214, 14.358], [9.366, 8.384, 17.508], [6.804, 2.472, 23.102], [8.543, 7.4, 24.917], [7.218, 5.382, 19.879], [-0.26, 2.764, 19.436], [1.546, 8.839, 23.393], [3.295, 7.721, 23.106], [5.179, 8.424, 16.738], [4.581, 6.188, 15.599], [1.547, 4.959, 24.867], [8.551, 2.151, 24.923], [8.545, 0.728, 20.758], [-0.204, 6.252, 24.49], [7.947, 9.787, 15.57], [5.353, 8.532, 14.284], [6.45, 10.309, 15.652], [6.887, 5.872, 14.636], [0.235, 8.769, 16.074], [1.677, 9.24, 16.056], [5.124, 9.467, 15.506], [5.349, 6.056, 18.059], [9.219, 4.726, 15.05], [9.975, 1.681, 16.333], [0.498, 0.18, 18.192], [7.797, 3.746, 13.158], [5.09, 3.261, 21.312], [9.262, 5.106, 16.536], [7.806, 5.015, 17.144], [1.587, 0.306, 15.922], [0.68, 1.211, 16.995], [4.022, 10.414, 15.516], [9.857, 5.495, 19.675], [1.558, 8.355, 21.285], [1.624, 2.324, 17.533], [4.779, 8.742, 21.288], [2.296, 9.002, 17.485], [1.584, 4.03, 19.0], [8.484, 10.101, 16.998], [4.973, 9.855, 20.237], [9.757, 6.515, 16.704], [3.396, 6.895, 17.259]]}, "run_times": ["melt and quench of 2 cells with the learned potential PET-MAD, 64 runs (172 atoms): 2,131 to 17,304 s each on 4 vCPUs (AMD EPYC, Intel Xeon).", "r²SCAN relaxation, 128 runs (172 atoms): 285 to 2,963 s each on 16 vCPUs (AMD EPYC, Intel Xeon).", "HSE06 single point, 4 runs (172 atoms): 396 to 627 s each on 16 vCPUs (AMD EPYC)."]}